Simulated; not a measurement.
{"formula": "EuDy2S4", "space_group": "Pnma", "property": "Raman spectrum", "method": {"name": "harmonic modes at Γ, from force constants by displacements in r²SCAN", "program": "Our DFT code, with our own scripts for the modes and their symmetries", "known_error": "In our tests on 11 magnets with a gap, ten of them with a U, half of 62 measured Raman lines were met within 1.2%, and nine in ten within 3.8%."}, "notes": ["Only a few kinds of bond are examined in naming a mode's motion, so it may also stretch others.", "Scattering by magnons is left out.", "Our tests of these vibrations against measurement had no crystal with a partly filled 4f shell in the core.", "The remaining notes are on the crystal's structure and ground state.", "Dy is calculated as trivalent, with its 4f electrons held in the core, so their moment and levels are left out. Its PAW file is pslibrary's, regenerated with an added f projector that was set by agreement with VASP.", "r²SCAN can make the volume of a compound of divalent Eu 5% too small.", "r²SCAN puts europium's filled 4f states too high, so the real gap may be much wider than r²SCAN's.", "r²SCAN can choose the wrong magnetic order, or give one to a crystal that really has none."], "caution": "The crystal's structure or ground state is in some doubt; see the notes after the results.", "values": {"lines_allowed_by_symmetry": 42, "strongest_line_cm-1": null, "strongest_line_percent_of_area": null, "strongest_line_efficiency_1e-9_per_cm_per_sr": null, "total_efficiency_1e-9_per_cm_per_sr": null, "lines": [{"frequency_cm-1": 37, "symmetry": "Ag", "kinetic_energy_and_motion": "Dy 62%, S 19%, Eu 19%"}, {"frequency_cm-1": 52, "symmetry": "B1g", "kinetic_energy_and_motion": "Dy 49%, Eu 39%"}, {"frequency_cm-1": 55, "symmetry": "B2g", "kinetic_energy_and_motion": "Eu 50%, Dy 44%"}, {"frequency_cm-1": 63, "symmetry": "Ag", "kinetic_energy_and_motion": "Eu 82%"}, {"frequency_cm-1": 64, "symmetry": "B3g", "kinetic_energy_and_motion": "Eu 47%, Dy 46%"}, {"frequency_cm-1": 66, "symmetry": "B3g", "kinetic_energy_and_motion": "Dy 68%, Eu 25%"}, {"frequency_cm-1": 71, "symmetry": "B1g", "kinetic_energy_and_motion": "Dy 64%, Eu 27%"}, {"frequency_cm-1": 71, "symmetry": "Ag", "kinetic_energy_and_motion": "Eu 61%, Dy 30%"}, {"frequency_cm-1": 75, "symmetry": "B3g", "kinetic_energy_and_motion": "Dy 67%, Eu 26%"}, {"frequency_cm-1": 75, "symmetry": "B2g", "kinetic_energy_and_motion": "Eu 48%, Dy 46%"}, {"frequency_cm-1": 76, "symmetry": "B1g", "kinetic_energy_and_motion": "Dy 66%, Eu 31%"}, {"frequency_cm-1": 85, "symmetry": "B2g", "kinetic_energy_and_motion": "Eu 42%, Dy 40%, S 18%"}, {"frequency_cm-1": 99, "symmetry": "B2g", "kinetic_energy_and_motion": "Dy 48%, Eu 43%"}, {"frequency_cm-1": 100, "symmetry": "Ag", "kinetic_energy_and_motion": "Dy 71%, S 28%"}, {"frequency_cm-1": 113, "symmetry": "Ag", "kinetic_energy_and_motion": "Dy 78%, S 17%"}, {"frequency_cm-1": 117, "symmetry": "B2g", "kinetic_energy_and_motion": "Dy 66%, S 32%"}, {"frequency_cm-1": 130, "symmetry": "B2g", "kinetic_energy_and_motion": "S 59%, Dy 31%"}, {"frequency_cm-1": 136, "symmetry": "B2g", "kinetic_energy_and_motion": "Dy 83%, S 16%"}, {"frequency_cm-1": 141, "symmetry": "Ag", "kinetic_energy_and_motion": "S 51%, Dy 40%"}, {"frequency_cm-1": 142, "symmetry": "Ag", "kinetic_energy_and_motion": "Dy 58%, Eu 22%, S 20%"}, {"frequency_cm-1": 197, "symmetry": "Ag", "kinetic_energy_and_motion": "S 80%, Dy 20%"}, {"frequency_cm-1": 200, "symmetry": "B1g", "kinetic_energy_and_motion": "S 87%; stretches Dy–S"}, {"frequency_cm-1": 204, "symmetry": "B3g", "kinetic_energy_and_motion": "S 92%; stretches Dy–S"}, {"frequency_cm-1": 213, "symmetry": "B3g", "kinetic_energy_and_motion": "S 94%; stretches Dy–S"}, {"frequency_cm-1": 214, "symmetry": "B1g", "kinetic_energy_and_motion": "S 95%; stretches Dy–S"}, {"frequency_cm-1": 216, "symmetry": "B2g", "kinetic_energy_and_motion": "S 91%; stretches Dy–S"}, {"frequency_cm-1": 222, "symmetry": "B2g", "kinetic_energy_and_motion": "S 87%; stretches Dy–S"}, {"frequency_cm-1": 223, "symmetry": "Ag", "kinetic_energy_and_motion": "S 92%; stretches Dy–S"}, {"frequency_cm-1": 223, "symmetry": "B3g", "kinetic_energy_and_motion": "S 99%; stretches Dy–S"}, {"frequency_cm-1": 224, "symmetry": "B1g", "kinetic_energy_and_motion": "S 100%; stretches Dy–S"}, {"frequency_cm-1": 228, "symmetry": "Ag", "kinetic_energy_and_motion": "S 94%; stretches Dy–S"}, {"frequency_cm-1": 229, "symmetry": "B2g", "kinetic_energy_and_motion": "S 95%; stretches Dy–S"}, {"frequency_cm-1": 243, "symmetry": "B3g", "kinetic_energy_and_motion": "S 94%; stretches Dy–S"}, {"frequency_cm-1": 244, "symmetry": "B1g", "kinetic_energy_and_motion": "S 94%; stretches Dy–S"}, {"frequency_cm-1": 254, "symmetry": "Ag", "kinetic_energy_and_motion": "S 95%; stretches Dy–S"}, {"frequency_cm-1": 259, "symmetry": "B2g", "kinetic_energy_and_motion": "S 96%; stretches Dy–S"}, {"frequency_cm-1": 263, "symmetry": "Ag", "kinetic_energy_and_motion": "S 96%; stretches Dy–S"}, {"frequency_cm-1": 284, "symmetry": "B2g", "kinetic_energy_and_motion": "S 93%; stretches Dy–S"}, {"frequency_cm-1": 285, "symmetry": "Ag", "kinetic_energy_and_motion": "S 99%; stretches Dy–S"}, {"frequency_cm-1": 296, "symmetry": "B2g", "kinetic_energy_and_motion": "S 95%; stretches Dy–S"}, {"frequency_cm-1": 341, "symmetry": "Ag", "kinetic_energy_and_motion": "S 96%; stretches Dy–S"}, {"frequency_cm-1": 343, "symmetry": "B2g", "kinetic_energy_and_motion": "S 95%; stretches Dy–S"}], "optical_modes_by_where_symmetry_allows_them": {"Raman": "14Ag + 7B1g + 14B2g + 7B3g", "infrared": "13B1u + 6B2u + 13B3u", "neither Raman nor infrared": "7Au"}}, "structure": {"cell": {"a": 11.885, "b": 3.965, "c": 14.248}, "sites": [["Eu", "4c", 0.2432, 0.25, 0.1617], ["Dy", "4c", 0.0693, 0.25, 0.3896], ["Dy", "4c", 0.0813, 0.25, 0.8994], ["S", "4c", 0.0869, 0.25, 0.5797], ["S", "4c", 0.2919, 0.25, 0.8212], ["S", "4c", 0.3673, 0.25, 0.5281], ["S", "4c", 0.478, 0.25, 0.2843]], "relaxed_in": "r²SCAN", "starting_structure": "a calculated one from the Materials Project"}, "ground_state": {"method": "r²SCAN", "program": "our DFT code", "energy_above_hull_meV_per_atom": 0, "magnetic_order_without_the_4f_moments_of_Dy": "antiferromagnetic", "kind_of_order_is_decided_in_this_method": false}, "notes_on_the_results": {"notes": ["The lines' areas aren't calculated. Our DFT code gives a magnet's only in a GGA, and in PBEsol without a U this one has no gap, or almost none.", "A separate calculation of its harmonic spectrum, by frozen waves, found no imaginary mode at its own wavevectors.", "The remaining notes are on the crystal's structure and ground state.", "Learned potentials relaxed some other structures of this formula and put them higher, and DFT didn't calculate them, so one may still be lower.", "The magnetic order is undecided, since the lowest states are too close to rank with confidence."]}, "run_times": {"this_property": ["Our DFT code, r²SCAN finite-difference Γ-point phonons with their ground state, 2 runs (28 atoms, spin-polarised): 98 min (56 k-points) and 5.2 h (240 k-points) on 16 vCPUs (Intel Xeon).", "Our DFT code, PBEsol single point (28 atoms, 12 k-points, spin-polarised): 39 s on 4 vCPUs (AMD EPYC).", "Together these used 110 vCPU-hours."]}}